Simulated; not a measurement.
{"formula": "SbPS4", "space_group": "P-1", "property": "point defect", "of": {"defect": "As on S's site", "site": ["S", "2i", 0.1953, 0.8671, 0.7469]}, "method": {"name": "HSE06 supercell at one k-point, with the atoms held where r²SCAN+rVV10 left them after a search in PBEsol, and corrected for its size", "program": "VASP 6.6.1, with our DFT code for the band gap and the permittivities, and pydefect 0.10.1 for the correction", "known_error": "Only two deep acceptors' levels were checked, which were 0.06 and 0.13 eV deeper than measured."}, "notes": ["Only the nearest neighbours are listed, so longer bonds may be left out.", "The remaining notes are on the crystal's structure and ground state.", "The gap in r²SCAN+rVV10 is typically 20 to 30% too narrow, by our tests."], "caution": "Some of these results are doubtful; see the notes after them.", "values": {"host_band_gap_eV": 2.75, "stable_charges": [1, -1], "further_charges_may_be_stable": true, "transition_levels": [{"charges": "+1/-1", "above_valence_band_eV": 1.11, "below_conduction_band_eV": 1.64}]}, "structure": {"cell": {"a": 6.322, "b": 13.014, "c": 22.477, "alpha": 89.91, "beta": 90.07, "gamma": 93.39}, "sites": [["Sb", "2i", 0.085, 0.4965, 0.3203], ["Sb", "2i", 0.1194, 0.773, 0.0878], ["Sb", "2i", 0.1436, 0.9837, 0.342], ["Sb", "2i", 0.3522, 0.9945, 0.8212], ["Sb", "2i", 0.385, 0.2706, 0.5869], ["Sb", "2i", 0.4142, 0.4834, 0.8418], ["P", "2i", 0.066, 0.4323, 0.1751], ["P", "2i", 0.114, 0.7965, 0.4467], ["P", "2i", 0.1411, 0.023, 0.1287], ["P", "2i", 0.3572, 0.9337, 0.6752], ["P", "2i", 0.3999, 0.2946, 0.9451], ["P", "2i", 0.4267, 0.5197, 0.6295], ["S", "2i", 0.0066, 0.5787, 0.1997], ["S", "2i", 0.0317, 0.76, 0.3612], ["S", "2i", 0.0502, 0.9126, 0.1895], ["S", "2i", 0.1194, 0.9032, 0.8997], ["S", "2i", 0.1548, 0.1983, 0.5022], ["S", "2i", 0.1578, 0.9253, 0.6037], ["S", "2i", 0.189, 0.1911, 0.9845], ["S", "2i", 0.2133, 0.6468, 0.8476], ["S", "2i", 0.2424, 0.6308, 0.6615], ["S", "2i", 0.1953, 0.8671, 0.7469], ["S", "2i", 0.2645, 0.4458, 0.5601], ["S", "2i", 0.2671, 0.4364, 0.943], ["S", "2i", 0.211, 0.3665, 0.2474], ["S", "2i", 0.282, 0.938, 0.4431], ["S", "2i", 0.2838, 0.9471, 0.0599], ["S", "2i", 0.2626, 0.424, 0.1036], ["S", "2i", 0.301, 0.6949, 0.4873], ["S", "2i", 0.2962, 0.4068, 0.3998], ["S", "2i", 0.3539, 0.1345, 0.1595], ["S", "2i", 0.3331, 0.7017, 0.0025], ["S", "2i", 0.3852, 0.1469, 0.348], ["S", "2i", 0.4526, 0.0795, 0.7004], ["S", "2i", 0.4726, 0.2599, 0.8594], ["S", "2i", 0.4906, 0.409, 0.6901]], "relaxed_in": "r²SCAN+rVV10", "starting_structure": "a measured one from the Crystallography Open Database"}, "ground_state": {"method": "r²SCAN+rVV10", "program": "our DFT code", "energy_above_hull_meV_per_atom": 0, "magnetic_order": "none"}, "notes_on_the_results": {"notes": ["Charges from +1 to −1 were calculated, in a supercell of 144 atoms whose images lie 12.6 Å apart. There, at one mean-value k-point, away from Γ, VASP relaxed twelve defect structures with PBEsol, and then, with r²SCAN+rVV10, the best at each charge that the defect held. A relaxation stops, often at its first step in the second functional, once it is predicted to gain under 4 meV more in the first or 8 meV in the second, and that gain is counted. One that runs out of steps may have up to 50 meV left. The size correction (after Kumagai and Oba) uses a static permittivity of 7 to 22 by axis. Of three sites it is on the one that is lowest at a charge of −1, by 0.15 and 0.43 eV in PBEsol. Its other charges were started only there, and on another site its levels may differ. Of the 24 sites that S has, only three were calculated.", "VASP then ran HSE06 on three of the defect's structures and on the perfect cell, with the atoms held. Those are the states that were stable in r²SCAN or might become so, and the hybrid hasn't tested any other charge. The valence-band top is the perfect cell's highest level, moved by r²SCAN's step from its k-point to the true top, and the gap of 2.7 eV is HSE06's by our DFT code. These values leave out spin–orbit coupling, which narrows the ground state's gap by 0.04 eV.", "As the Fermi level rises through the gap, the defect's charge goes from +1 to −1. (+1/−1) lies 1.11 eV above the valence-band top and 1.64 eV below the conduction-band bottom. It takes more than one electron at once, but there the charge 0 lies 0.03 eV higher, so near that a negative U isn't shown.", "Counting from the valence-band top, the study from r²SCAN+rVV10's energies, in the same gap, has (+1/0) at 1.02 eV; (0/−1) at 1.04 eV.", "At a charge of −1, it has 1 P at 2.27 Å and 2 Sb at 2.67 to 2.92 Å, where S had 1 P at 2.07 Å and 1 Sb at 2.52 Å, and lies 0.4 Å off the site. At a charge of +1, it has 1 S at 2.36 Å, 1 P at 2.37 Å and 1 Sb at 2.65 Å, where S had 1 P at 2.07 Å and 1 Sb at 2.52 Å, and lies 0.5 Å off the site, and one S atom has moved 1.1 Å towards the defect's site.", "HSE06 often makes so wide a gap too narrow, by a few tenths of an eV or, in the widest, by over 2 eV, so levels may lie further from one edge or both than is given, and one just inside the true gap may be missed."]}, "run_times": {"this_property": ["Our DFT code, r²SCAN single point, 2 runs (72 atoms): 3 s (6 k-points) and 3 s (24 k-points) on one H100 GPU.", "Our DFT code, r²SCAN single point with band energies, 3 runs (72 atoms, 6 k-points): from 24 s (bands at 14 k-points) to 55 s (bands at 32 k-points) on 16 vCPUs (AMD EPYC), summing to 2.2 min.", "Our DFT code, r²SCAN single point with band energies (72 atoms, 12 k-points, bands at 4 k-points): 4 s on one H100 GPU.", "Our DFT code, HSE06 single point (72 atoms, 4 k-points): 5.5 min on 32 vCPUs (AMD EPYC).", "Our DFT code, r²SCAN DFPT Γ-point phonons, permittivity and Born charges with their ground state (72 atoms, 8 k-points, further k-points of its own for the field's response): 53 min on 16 vCPUs (Intel Xeon).", "pydefect, finite-size charge corrections, 13 runs: 3 to 4 s each on 4 vCPUs (AMD EPYC), summing to 48 s.", "Its runs, timed or not, include those on the perfect crystal, and the semilocal search for the defect's structures."]}}